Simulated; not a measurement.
{"formula": "ZrTaVO6", "space_group": "P4_2nm", "property": "electric field gradients and quadrupole couplings", "method": {"name": "r²SCAN+U (U = 1 eV on V)", "program": "dft", "known_error": "In our tests on 74 crystals, none a known magnet or with a U, 83 quadrupole couplings lay typically 10% from the measured ones, but small ones can be far off, and in four salts with nearly degenerate d orbitals Fe's Mössbauer splittings were mostly 1.6 to 3 times too large."}, "notes": ["The gradients are for atoms at rest. Vzz is the tensor's principal value of largest size. A coupling is the size of eQVzz/h, for the isotope's tabulated quadrupole moment Q (Stone, IAEA, INDC(NDS)-0833, 2021). A site's number counts its element's sites in the structure's order.", "Spin–orbit coupling is left out, which can move the gradients at and beside Ta. In our tests it moved some heavy elements' by next to nothing, and Bi's in Bi₂Se₃ by over half.", "The gradients are those of the magnetic state, whose order, uneven filling of the orbitals or slight distortion can give a site a gradient or an asymmetry that the structure's symmetry forbids. Where it makes a site's atoms differ, the largest is given. An NQR line leaves out the hyperfine field of that order, which would split it.", "The remaining notes are on the crystal's structure and ground state.", "In our tests on oxides, the gap in r²SCAN with a U missed measured ones by 0.5 eV on average, and was about as often too wide as too narrow.", "r²SCAN+U can choose the wrong magnetic order, or give one to a crystal that really has none."], "caution": "Some of these results are doubtful; see the notes after them.", "values": {"sites": {"Zr": {"Vzz_1e21_V_per_m2": 6.91, "asymmetry": 0.04, "isotope": "91Zr", "quadrupole_coupling_size_MHz": 29.4, "highest_NQR_line_MHz": 8.82}, "Ta": {"Vzz_1e21_V_per_m2": 13.8, "asymmetry": 0.84, "isotope": "181Ta", "quadrupole_coupling_size_MHz": 1057, "highest_NQR_line_MHz": 209}, "V": {"Vzz_1e21_V_per_m2": -8.07, "asymmetry": 0.02, "Vzz_axis": "along c", "isotope": "51V", "quadrupole_coupling_size_MHz": 10.2, "highest_NQR_line_MHz": 2.17}, "O1": {"Vzz_1e21_V_per_m2": 2.29, "asymmetry": 0.58, "isotope": "17O", "quadrupole_coupling_size_MHz": 1.42, "highest_NQR_line_MHz": 0.402}, "O2": {"Vzz_1e21_V_per_m2": 3.04, "asymmetry": 0.53, "isotope": "17O", "quadrupole_coupling_size_MHz": 1.88, "highest_NQR_line_MHz": 0.538}, "O3": {"Vzz_1e21_V_per_m2": 3.19, "asymmetry": 0.59, "isotope": "17O", "quadrupole_coupling_size_MHz": 1.98, "highest_NQR_line_MHz": 0.56}}}, "structure": {"cell": {"a": 4.743, "c": 9.355}, "sites": [["Zr", "2a", 0, 0, 0], ["Ta", "2a", 0, 0, 0.3367], ["V", "2a", 0, 0, 0.67], ["O", "4c", 0.1898, 0.1898, 0.4998], ["O", "4c", 0.1983, 0.1983, 0.1783], ["O", "4c", 0.2034, 0.2034, 0.8324]], "relaxed_in": "r²SCAN+U (U = 1 eV on V)", "starting_structure": "a calculated one from the Alexandria database"}, "ground_state": {"method": "r²SCAN+U", "program": "dft", "energy_above_hull_meV_per_atom": 35, "magnetic_order": "antiferromagnetic", "kind_of_order_is_decided_in_this_method": false}, "notes_on_the_results": {"notes": ["By Löwdin's projections, V's d orbitals hold 3.19 electrons, and dxy + dx²−y² − (dxz + dyz)/2 − dz² is −0.50, with z along the axis of Vzz. These counts move charge from anions to cations, so they compare only between sites with like neighbours, and to about 0.03 electron. A positive imbalance makes Vzz more positive, but uneven p orbitals, which aren't counted, often outweigh it.", "Where the asymmetry is near 1, Vzz's sign and axis say little.", "The remaining notes are on the crystal's structure and ground state.", "The magnetic order is undecided, since the lowest states are too close to rank with confidence.", "The gap depends on the order: in r²SCAN+U and on the same k-points, another state, with a net moment of 2.0 μB per formula unit, has a gap that is 0.09 eV narrower.", "The electrons with a U may settle in several states, and this is the lowest that a search found in this cell."]}, "run_times": {"this_property": ["r²SCAN+U single point with electric field gradients (36 atoms, 96 k-points, spin-polarised): 89 s on 16 vCPUs (AMD EPYC).", "r²SCAN+U single point (36 atoms, 96 k-points, spin-polarised): 1.9 min on 16 vCPUs (AMD EPYC).", "Together these used 54 vCPU-minutes."]}}